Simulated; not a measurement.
{"formula": "Sb2Se3", "space_group": "C2/m", "property": "Seebeck coefficient against doping and temperature", "of": {"carriers": "electrons"}, "method": {"name": "Boltzmann equation at a constant relaxation time, on HSE06's bands with spin–orbit coupling, as our own script fitted them to its levels and r²SCAN's", "program": "The DFT code and BoltzTraP2 26.3.1", "known_error": "In our tests on 16 doped crystals with gaps under 1 eV in r²SCAN, it missed 66 measured coefficients by 20 μV/K in the median, and nine in ten by under 70. Our checks add no k-points between the lines that a note describes, so a value can occasionally be off by several times what they show, above all where many bands cross near an edge, as in a supercell."}, "notes": ["Each mass is that of one parabolic band with as many electrons and the same conductivity or Seebeck coefficient. Those are of the electrons alone, and count the undoped crystal's own among them.", "The values without an axis are for grains of all orientations side by side. In so low a symmetry the axes are the conductivity's principal ones, which are found anew at each doping and temperature.", "While one sign of carrier conducts, the coefficient depends on how the relaxation time changes with energy, and not on its length. The second set of values has scattering in proportion to the density of states, which in doped crystals missed measurements by more, nearly always falling short, and sometimes had the wrong sign.", "Doping only moves the Fermi level in the static crystal's bands, which is crude at 10²¹ per cm³. Phonon drag and polarons are left out, and whether the crystal can be so doped or so heated isn't calculated.", "The remaining notes are on the crystal's structure and ground state.", "Without spin–orbit coupling, a narrow gap in r²SCAN+rVV10 of a compound of Sb, Te, Hg or Tl can be too wide as well as too narrow."], "caution": "Some of these results are doubtful; see the notes after them.", "values": {"net_doping_per_cm3": [1e+18, 1e+19, 1e+20, 1e+21], "seebeck_coefficient_microvolt_per_K": {"300 K": [-369, -199, -108, -19], "600 K": [-526, -336, -175, -42], "900 K": [-413, -400, -220, -66]}, "seebeck_coefficient_with_scattering_by_density_of_states_microvolt_per_K": {"300 K": [-280, -104, -22, -8], "600 K": [-400, -211, -76, -18], "900 K": [-405, -289, -128, -27]}, "seebeck_coefficient_by_axis_microvolt_per_K": {"best conducting": {"300 K": [-369, -196, -124, -22], "600 K": [-543, -354, -198, -44], "900 K": [-494, -424, -241, -66]}, "second": {"300 K": [-369, -200, -87, -14], "600 K": [-504, -313, -149, -34], "900 K": [-393, -373, -194, -60]}, "third": {"300 K": [-365, -206, -129, -21], "600 K": [-543, -351, -168, -49], "900 K": [-213, -383, -205, -81]}}, "conductivity_over_relaxation_time_1e18_per_ohm_m_s": {"300 K": [0.14, 1.3, 11, 68], "600 K": [0.12, 1.1, 10, 67], "900 K": [0.17, 0.99, 9.2, 64]}, "conductivity_over_relaxation_time_by_axis_1e18_per_ohm_m_s": {"best conducting": {"300 K": [0.2, 1.9, 15, 130], "600 K": [0.15, 1.5, 15, 130], "900 K": [0.23, 1.5, 14, 120]}, "second": {"300 K": [0.18, 1.7, 15, 56], "600 K": [0.15, 1.5, 12, 55], "900 K": [0.19, 1.1, 9.9, 53]}, "third": {"300 K": [0.046, 0.4, 3.7, 17], "600 K": [0.043, 0.42, 3.6, 18], "900 K": [0.075, 0.37, 3.2, 19]}}, "undoped_seebeck_coefficient_microvolt_per_K": {"600 K": -295, "900 K": -235}, "undoped_seebeck_coefficient_with_scattering_by_density_of_states_microvolt_per_K": {"600 K": -516, "900 K": -370}, "undoped_seebeck_coefficient_by_axis_microvolt_per_K": {"best conducting": {"600 K": -384, "900 K": -381}, "second": {"600 K": -361, "900 K": -223}, "third": {"600 K": 59, "900 K": 74}}, "undoped_conductivity_over_relaxation_time_1e18_per_ohm_m_s": {"600 K": 0.0048, "900 K": 0.12}, "undoped_conductivity_over_relaxation_time_by_axis_1e18_per_ohm_m_s": {"best conducting": {"600 K": 0.0059, "900 K": 0.15}, "second": {"600 K": 0.0058, "900 K": 0.14}, "third": {"600 K": 0.0026, "900 K": 0.066}}, "undoped_carriers_of_each_sign_per_cm3": {"600 K": 2.8e+16, "900 K": 8.5e+17}, "fermi_level_above_the_conduction_band_bottom_eV": {"300 K": [-0.04, 0.03, 0.15, 0.41], "600 K": [-0.16, -0.04, 0.11, 0.4], "900 K": [-0.28, -0.13, 0.07, 0.39]}, "conductivity_mass_in_electron_masses": {"300 K": [0.2, 0.21, 0.25, 0.41], "600 K": [0.24, 0.25, 0.28, 0.42], "900 K": [0.29, 0.29, 0.31, 0.44]}, "seebeck_mass_in_electron_masses": {"300 K": [0.38, 0.44, 0.85, 0.64], "600 K": [0.65, 0.68, 0.83, 0.7], "900 K": [0.76, 0.77, 0.82, 0.75]}, "highest_power_factor_over_relaxation_time_1e10_W_per_m_K2_s": {"300 K": 14, "600 K": 33, "900 K": 50}, "doping_at_that_power_factor_per_cm3": {"300 K": 2e+20, "600 K": 2e+20, "900 K": 2e+20}, "seebeck_coefficient_at_that_power_factor_microvolt_per_K": {"300 K": -92, "600 K": -141, "900 K": -161}, "with_a_coefficient_of_at_least_100_microvolt_per_K": {"highest_power_factor_over_relaxation_time_1e10_W_per_m_K2_s": {"300 K": 14}, "doping_at_that_power_factor_per_cm3": {"300 K": 1e+20}, "seebeck_coefficient_at_that_power_factor_microvolt_per_K": {"300 K": -101}}, "gap_of_these_bands_eV": 0.75}, "structure": {"cell": {"a": 14.096, "b": 4, "c": 9.913, "beta": 96.68}, "sites": [["Sb", "4i", 0.1142, 0, 0.4524], ["Sb", "4i", 0.3044, 0, 0.8632], ["Se", "4i", 0.1245, 0, 0.9616], ["Se", "4i", 0.2761, 0, 0.3452], ["Se", "4i", 0.4689, 0, 0.7088]], "relaxed_in": "r²SCAN+rVV10", "starting_structure": "a guess, made by putting other elements into another crystal's structure, and relaxing or resizing it with learned potentials"}, "ground_state": {"method": "r²SCAN+rVV10", "program": "dft", "energy_above_hull_meV_per_atom": 16, "magnetic_order": "none"}, "notes_on_the_results": {"notes": ["The bands are r²SCAN's, corrected by a fit to HSE06's own levels at 48 k-points. Near the edges the fit misses a point that is left out of it by about 5 meV, on average.", "The bands have a gap of 0.75 eV, against a gap of 0.56 eV in r²SCAN with spin–orbit coupling. HSE06 was made self-consistent on a thin k-mesh, which can widen a narrow gap by about 0.05 eV.", "Within 0.3 eV of their bottom, the conduction bands have minima at a point near k = (0.4, 0, −0.47) (2 valleys), at a point near k = (1, 0.17, 0) (2 valleys, 0.13 eV higher) and at the zone-boundary point k = (1, 0, 0) (one valley, 0.15 eV higher). Here k is in the reciprocal axes of the conventional cell. Valleys with a barrier of under 15 meV between them count as one. Where two bands cross, the interpolation can make the crossing look like a valley.", "The sums count the calculated bands' states within 1.2 eV of the band edges, with BoltzTraP2's limit on the Fermi function's argument (fd._FD_XMAX) set to 60. For the second set, our script finds the mean squared velocity at each energy in bins of 0.005 meV, on up to eight randomly shifted k-meshes.", "BoltzTraP2 interpolated the bands from 2,105 k-points that symmetry leaves distinct, and misses further points near the edges by about 1 meV. The crystal's lattice planes lie up to 9.8 Å apart, so each k-point near a band edge was put on a line of 12 across the zone, at right angles to those planes. As a check, the sums were repeated with lines of half as many, and with a Fourier series that is smoother from one line to the next, each time with other random shifts. That changes the given tables of Seebeck coefficients and conductivities by 4% or less, with a coefficient's size taken as at least 86 μV/K and at most 500.", "The undoped crystal's own electrons and holes change the coefficient by 10 μV/K or more up to 10¹⁸ per cm³ at 900 K, and the second set's often at heavier doping and lower temperature too. Those values hang on the gap, and on giving electrons and holes the same relaxation time.", "The undoped values hang on the gap, and the coefficient above all on the assumption that electrons and holes have the same relaxation time. At 600 K they hold only for a perfect crystal, since a real one's defects can outnumber so few carriers. At 300 K so few carriers cross the gap that they aren't given.", "The highest power factor is sought among the dopings of 10¹⁷ to 10²¹ per cm³ that give the coefficient the carriers' own sign, and leave the Fermi level within 0.5 eV of the gap. At 300 K its coefficient is under 100 μV/K in size, so the carriers' own conduction of heat would leave a poor thermoelectric.", "The remaining notes are on the crystal's structure and ground state.", "The crystal lies 16 meV per atom above another structure of this formula, a measured one (COD 1537807) in space group Pnma, whose strongest bonds, judged by their lengths, form chains."]}, "run_times": {"this_property": ["r²SCAN single point, 2 runs (10 atoms): 9 s (40 k-points) and 14 s (144 k-points) on 4 vCPUs (AMD EPYC).", "r²SCAN single point with band energies (10 atoms, 96 k-points, bands at 141 k-points): 16 s on 16 vCPUs (AMD EPYC).", "r²SCAN single point with band energies, 3 runs (10 atoms, 96 k-points): from 12 s (bands at 10 k-points) to 18 s (bands at 39 k-points) on 4 vCPUs (AMD EPYC), summing to 47 s.", "r²SCAN+SOC single point with band energies, 27 runs (10 atoms, 80 k-points): from 17 s (bands at 6 k-points) to 2.4 min (bands at 93 k-points) on 16 vCPUs, summing to 34 min.", "Gaussian-process model of a hybrid's correction to the bands, 4 runs: 2 s each on 4 vCPUs (AMD EPYC), summing to 8 s.", "HSE06+SOC single point with band energies, 3 runs (10 atoms, 15 k-points, light settings): from 2.4 min (bands at 12 k-points) to 3.8 min (bands at 18 k-points) on 16 vCPUs (AMD EPYC), summing to 8.6 min.", "BoltzTraP2, band interpolation and Boltzmann transport (10 atoms, 7 bands, 2,105 irreducible k-points): 87 s on 16 vCPUs (AMD EPYC).", "BoltzTraP2, band interpolation and Boltzmann transport, 2 runs (10 atoms, 7 bands): 51 s (2,105 irreducible k-points) and 75 s (1,718 irreducible k-points) on 4 vCPUs (AMD EPYC).", "BoltzTraP2, band interpolation and search for valleys (10 atoms, 7 bands, 624 irreducible k-points): 22 s on 4 vCPUs (AMD EPYC).", "Together these used 12 vCPU-hours."]}}